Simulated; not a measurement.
{"formula": "ScCoPdGa", "space_group": "F-43m", "property": "relaxed structure and formation energy", "method": {"name": "r²SCAN", "program": "dft", "known_error": "On magnetic metals in our tests, it missed measured formation enthalpies by 0.08 eV per atom and volumes by 2% on average. Its competing phases and elements may have used any of our builds. Put on one zero, their energies agreed within 0.13 meV per atom in nine of ten, but about one magnetic run in fifty ended in another state."}, "notes": ["A learned potential took the relaxation's first steps, and DFT finished it. No distortion of lower symmetry was looked for, except any that an order of spins or orbitals brings, so the crystal may be unstable against one.", "The hull is built from a list of measured and predicted phases of these elements, in the same method. Most of those were relaxed by a learned potential and then loosely by DFT, which in a few left the potential's cell as it was.", "In our tests the cohesive energies of 22 transition metals missed by 0.4 eV per atom on average, and a compound carries its elements' errors in proportion.", "The states at the Fermi level are averaged over about 0.1 eV.", "Our list of phases has no other structure of this formula, so none was compared.", "r²SCAN puts the magnetic metals Cr, Fe and Co too low in energy beside many of their compounds, so one that has been made can seem unstable, most of all where that element is among its competing phases. In our tests, the formation energies of CoSb, Co₂P, Zr₂Co, HfCo₂, FeGe, FeSi and Cr₃Si lay about 0.1 to 0.2 eV per atom above measured ones, but those of Pt's alloys with Cr or Fe (CrPt₃, FePt, FePt₃ and Fe₃Pt) lay about as far below.", "r²SCAN can give a metal moments that are too large, or that the real one lacks, and can choose the wrong order."], "structure": {"cell": {"a": 6.195}, "sites": [["Sc", "4a", 0, 0, 0], ["Co", "4c", 0.25, 0.25, 0.25], ["Pd", "4d", 0.75, 0.75, 0.75], ["Ga", "4b", 0.5, 0.5, 0.5]], "relaxed_in": "r²SCAN", "before_relaxation": {"source": "a calculated one from the Open Quantum Materials Database", "space_group": "F-43m", "cell": {"a": 6.203}, "sites": [["Sc", "4a", 0, 0, 0], ["Co", "4c", 0.25, 0.25, 0.25], ["Pd", "4d", 0.75, 0.75, 0.75], ["Ga", "4b", 0.5, 0.5, 0.5]]}}, "values": {"formation_energy_eV_per_atom": -0.625, "energy_above_hull_meV_per_atom": 44, "cohesive_energy_eV_per_atom": 4.55, "band_gap_eV": 0.0, "states_at_fermi_level_per_eV_per_atom": 0.3, "unenhanced_sommerfeld_coefficient_mJ_per_K2_per_mol_of_atoms": 0.72, "density_g_per_cm3": 7.82, "volume_Å3_per_atom": 14.86, "magnetic_order": "antiferromagnetic", "kind_of_order_is_decided_in_this_method": true, "net_moment_μB_per_formula_unit": 0.0, "dimensions_of_bonding": 3, "is_polar": false, "nearest_neighbours_Å": {"Co–Ga": 2.68, "Sc–Co": 2.68, "Sc–Pd": 2.68}, "neighbours": {"Sc": "4 Co at 2.68 Å, 4 Pd at 2.68 Å and 6 Ga at 3.10 Å", "Co": "4 Sc at 2.68 Å, 4 Ga at 2.68 Å and 6 Pd at 3.10 Å", "Pd": "4 Sc at 2.68 Å, 4 Ga at 2.68 Å and 6 Co at 3.10 Å", "Ga": "4 Co at 2.68 Å, 4 Pd at 2.68 Å and 6 Sc at 3.10 Å"}, "lowest_mixture_of_other_formulas": [{"formula": "ScPdGa", "space_group": "Pnma", "share_of_atoms": 0.75, "formation_energy_eV_per_atom": -0.892, "structure_is_from": "the Materials Project"}, {"formula": "Co", "share_of_atoms": 0.25}], "energy_above_that_mixture_meV_per_atom": 44}, "notes_on_the_results": {"notes": ["The formation energy is relative to hcp Sc (ferromagnetic in r²SCAN, unlike the real metal; the moments lower that metal by about 40 meV per Sc atom), ferromagnetic fcc Co (lower in r²SCAN than its usual form), fcc Pd (ferromagnetic in r²SCAN, unlike the real metal; the moments lower that metal by about 10 meV per Pd atom) and α-Ga."]}, "run_times": {"relaxation_and_ground_state": ["The learned potential PET-OMat, first guess at the structure, which DFT may not use (4 atoms): 7 s on 4 vCPUs (AMD EPYC).", "r²SCAN single point, 8 runs: from 6 s (4 atoms, 9×9×9 k-mesh, light settings) to 48 s (8 atoms, 720 k-points, spin-polarised) on 4 vCPUs (AMD EPYC), summing to 2.4 min.", "r²SCAN single point (16 atoms, 256 k-points, spin-polarised, light settings): 17 s on 16 vCPUs (AMD EPYC).", "r²SCAN relaxation (4 atoms, 9×9×9 k-mesh, spin-polarised, 4 steps): 15 s on 4 vCPUs (AMD EPYC).", "r²SCAN relaxation, 2 runs (spin-polarised, 4 steps): 12 s (4 atoms, 15×15×15 k-mesh) and 21 s (8 atoms, 720 k-points) on 16 vCPUs (AMD EPYC).", "r²SCAN single point with band energies (8 atoms, 720 k-points, bands at 186 k-points, spin-polarised): 24 s on 16 vCPUs (AMD EPYC).", "Together these used 31 vCPU-minutes."]}}